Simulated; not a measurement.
{"formula": "C26H24Cl6Ga2P2", "space_group": "P-1", "property": "refractive index and optical absorption", "method": {"name": "r²SCAN+rVV10 by independent particles, moved to HSE06's gap, without excitons, local fields, phonons or spin–orbit coupling", "program": "dft", "known_error": "In our tests on three crystals of molecules or rare-gas atoms the refractive index was 6 to 9% too high, partly because their relaxed cells are denser than the measured ones."}, "notes": ["Local fields, which are strong in a molecule or a molecular ion, would lower the index most along its bonds, and can halve the birefringence.", "The onsets rest on HSE06's gap, which is too narrow in such crystals, and leave out excitons, which lower a real edge and so take back much of that error, or reverse it. In our two tests, that gap lay 0.3 and 0.4 eV above the measured edge of absorption.", "Coordinates of k are in the reciprocal axes of the conventional cell.", "The remaining notes are on the crystal's structure and ground state.", "In a crystal of molecules, the gap in r²SCAN+rVV10 was typically 35 to 45% narrower than by G₀W₀ in our tests."], "structure": {"cell": {"a": 8.06, "b": 9.385, "c": 11.635, "alpha": 66.89, "beta": 77.57, "gamma": 65.87}, "sites": [["Ga", "2i", 0.1767, 0.2888, 0.2765], ["C", "2i", 0.0991, 0.1309, 0.8083], ["C", "2i", 0.1452, 0.0854, 0.9295], ["C", "2i", 0.2076, 0.0388, 0.7328], ["C", "2i", 0.2991, 0.9474, 0.9761], ["C", "2i", 0.3378, 0.4033, 0.8111], ["C", "2i", 0.351, 0.5544, 0.7913], ["C", "2i", 0.3642, 0.9017, 0.7786], ["C", "2i", 0.4012, 0.4971, 0.3656], ["C", "2i", 0.4163, 0.6472, 0.3454], ["C", "2i", 0.4097, 0.8558, 0.9011], ["C", "2i", 0.4536, 0.3029, 0.7431], ["C", "2i", 0.4768, 0.9225, 0.5174], ["C", "2i", 0.4816, 0.604, 0.7027], ["P", "2i", 0.4821, 0.21, 0.3199], ["H", "2i", -0.0212, 0.2382, 0.7722], ["H", "2i", 0.0608, 0.1572, 0.9883], ["H", "2i", 0.1686, 0.0754, 0.639], ["H", "2i", 0.236, 0.3651, 0.8797], ["H", "2i", 0.261, 0.6322, 0.8447], ["H", "2i", 0.2973, 0.4605, 0.4333], ["H", "2i", 0.3244, 0.7257, 0.3978], ["H", "2i", 0.3334, 0.9119, 0.0709], ["H", "2i", 0.3349, 0.9536, 0.502], ["H", "2i", 0.4437, 0.1842, 0.7604], ["H", "2i", 0.4381, 0.1547, 0.5389], ["H", "2i", 0.4694, 0.2507, 0.0625], ["Cl", "2i", 0.0034, 0.3479, 0.4355], ["Cl", "2i", 0.146, 0.5016, 0.1044], ["Cl", "2i", 0.1415, 0.085, 0.2521]], "relaxed_in": "r²SCAN+rVV10", "starting_structure": "a measured one from the Crystallography Open Database"}, "values": {"refractive_index_at_long_wavelengths": 1.79, "electronic_permittivity": 3.19, "refractive_index_at_589_nm": 1.83, "refractive_index_at_589_nm_by_polarisation": {"at 30° from a": 1.74, "at 49° from b": 1.82, "at 45° from b": 1.93}, "birefringence_at_long_wavelengths": 0.168, "birefringence_at_589_nm": 0.189, "abbe_number": 24, "onset_of_direct_absorption_at_1_per_μm_eV": 4.88, "onset_above_band_gap_eV": 0.03, "onset_of_direct_absorption_at_10_per_μm_eV": 4.9, "direct_absorption_at_589_nm_per_μm": 0, "efficiency_of_an_ideal_solar_cell_0.5_μm_thick_by_direct_absorption_percent": 0.0}, "ground_state": {"method": "r²SCAN+rVV10", "program": "dft", "energy_above_hull_meV_per_atom": 112, "magnetic_order": "none"}, "notes_on_the_results": {"notes": ["Every transition is moved up by 0.74 eV, which makes the least direct gap 4.88 eV, as in HSE06. The band gap in HSE06 is 4.84 eV, and without phonons nothing is absorbed between the two.", "The transition across r²SCAN+rVV10's least direct gap, at a point near k = (0.26, −0.18, 0.11), is weak: its Kane energy 2|p|²/m is 0.45 eV, as a mean over polarisations. The first transition at that point whose mean Kane energy is 1 eV or more lies 0.15 eV higher. But absorption is strong just above that gap, so the transition across the least direct gap doesn't describe the edge.", "The polarisations' onsets lie close together: their spread, from where one reaches 1 per μm to where all do, is 0.06 eV.", "Up to 12 eV, the mean ε₂, smoothed by 0.1 eV, has peaks of 4.1 at 5.3 eV, 3.8 at 6.1 eV, 1.5 at 7.5 eV and 2.8 at 9.1 eV."]}, "run_times": {"this_property": ["HSE06 single point with band energies (60 atoms, 8 k-points, bands at 7 k-points): 42 s on 32 vCPUs (Intel Xeon).", "r²SCAN+rVV10 single point with independent-particle optics (60 atoms, 36 k-points, 267 bands, k·p interpolation between the k-points): 2.3 min on 16 vCPUs (Intel Xeon).", "r²SCAN+rVV10 single point with independent-particle optics (60 atoms, 36 k-points, 1 k-point for the optics, 98 empty bands): 65 s on 16 vCPUs (Intel Xeon).", "Together these used 77 vCPU-minutes."]}}